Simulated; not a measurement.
{"material": "amorphous SiO₂/largely crystalline HfO₂ with an oxide layer of 75% Al and 25% Y", "family": "dipole layers between amorphous silica and largely crystalline hafnia", "design": {"dopant": "Al", "codopant": "Y", "share": 25}, "added_cations_1e14_per_cm2": {"Al": 5.44, "Y": 1.81}, "method": "Learned potentials made this structure. NEP89 quenched the two films, and PET-MAD relaxed them, and then, with every mass set to 25 u, melted the middle of the stack at 5000 K, held it at 3200 K for 4.5 ps, cooled it to 1400 K in 9 ps and then to 100 K, and relaxed it. r²SCAN at 500 eV (PAW, Γ point, dipole correction) then relaxed it for up to 12 steps, towards 0.12 eV/Å. Atoms tagged 0 stayed where the potentials put them, and those tagged 2 moved as one body. The undoped stacks' and crystalline oxides' values were calculated beforehand in the DFT code, with the same PAW files. A threshold shift is the vacuum step of a blank, which is the same stack with a layer of HfO₂, less this stack's.", "check_against_measurements": "This method missed its check: for six elements, differences between mean shifts were 0.32 V off, where 0.25 was allowed and predicting no change gives 0.44. That supports a large change's direction, and not its size. The other quantities are unchecked. Measured with Al alone, in other stacks: +40 mV for each 10¹⁴/cm² (Suarez-Segovia et al., IEEE Electron Device Letters), and +0.12 V for 0.56 nm of its oxide (Zheng et al., IEEE Transactions on Electron Devices, 2022). Measured with Y alone, in other stacks: −0.14 V for 0.1 nm of its oxide, and −0.22 V for 0.7 nm (Zheng et al., IEEE Transactions on Electron Devices, 2022).", "limits": "There is no silicon channel, gate metal or fixed charge, and the layer was put at the interface by hand. The potentials have no explicit long-range electrostatics. PET-MAD's energies favour large dipoles more than r²SCAN's do, so it probably exaggerates differences between layers. The slab's free faces can set its gap. The melt's height is fixed by an assumed volume for each oxide, which the added thickness mostly repeats.", "note": "This is one small glass. Its step scatters from glass to glass by 0.6 to 1.2 V, depending on the layer, so only the mean of many is a prediction. A state's shares are as the DFT code divides it among the atoms, and another division would give other shares.", "zero_of_the_shifts": "The blank only adds HfO₂ to HfO₂, which should shift nothing, yet its vacuum step lies 0.26 ± 0.05 V from that of the stack with no layer, for an unknown cause. So the zero of these shifts is unsure by about that much, and those from the blank were mostly more negative than the measured ones. This layer's mean shift is negative from the blank and positive from the stack with no layer, so the calculation doesn't show which way it moves a threshold.", "threshold_shift_of_all_cells_V": {"mean": -0.074, "standard_error": 0.081, "cells": 128, "mean_from_the_stack_with_no_layer": 0.19}, "r2SCAN": {"vacuum_step_hafnia_less_silica_eV": 0.13, "slab_gap_eV": 3.85, "highest_filled_state_shares": {"O": 0.95, "Si": 0.0, "Hf": 0.04, "Al": 0.0, "Y": 0.0}, "lowest_empty_state_shares": {"O": 0.71, "Si": 0.25, "Hf": 0.01, "Al": 0.01, "Y": 0.02}, "threshold_shift_V": -1.991, "largest_force_left_eV_per_angstrom": 0.059, "dopants": {"Al": {"effective_coordination_number": 4.25, "oxygen_bond_angstrom": 1.804, "share_of_its_oxygens_on_Si": 0.21, "share_of_its_oxygens_on_Hf": 0.58}, "Y": {"effective_coordination_number": 4.42, "oxygen_bond_angstrom": 2.211, "share_of_its_oxygens_on_Si": 0.4, "share_of_its_oxygens_on_Hf": 0.4}}, "Si_O_Si_bridges": 46, "oxygens_on_one_Si": 5, "O_O_bonds": 0}, "structure_from_the_learned_potentials": {"cell_angstrom": [10.5, 10.5, 28.0], "elements": "O O O O Si O Si O O O O O Si O O Si Si Si O Si Si O O O Si O Si O O Si O O O Si O O O O O Si Si O O Si O O O O O Si Si O O O O O O Si Si O Si O O O Si Si O O Si O O Si O Hf Hf O O O O O O O O O O O O Hf O O Hf Hf O O O Hf Hf O O Hf O Hf Hf O Hf Hf Hf Hf O O Hf O Hf O O O O O O O O O O Hf O O O O Hf Hf Hf Hf O O O O Hf O Hf O O Hf O O Al O Y Al O O O Al O O Al O O Al Y O O Al O O", "tags": "01001111001000010100011011110001001000001110110010001011111100011010110121211222221112211222122211121112112111222212111121112122211212222221211111111111111111111111", "positions_angstrom": [[7.958, 3.794, 7.375], [6.076, 8.567, 9.824], [5.118, 6.359, 5.075], [9.864, 5.05, 5.824], [2.938, 9.578, 9.328], [0.866, 2.758, 9.547], [3.453, 4.424, 10.816], [4.55, 8.278, 12.253], [9.252, 0.925, 7.526], [0.346, 1.408, 5.393], [4.999, 4.151, 11.29], [6.62, 9.999, 7.389], [1.799, 3.466, 8.337], [5.679, 4.941, 7.163], [5.818, 0.955, 5.216], [0.365, 6.937, 11.798], [1.825, 1.175, 6.071], [5.888, 8.687, 11.448], [1.164, 7.209, 6.282], [4.845, 2.131, 5.766], [5.746, 4.946, 5.531], [6.61, 3.599, 9.432], [6.847, 2.342, 11.744], [1.703, 10.051, 6.076], [0.948, 1.279, 10.229], [6.245, 10.255, 11.795], [7.968, 6.528, 11.566], [2.282, 4.059, 14.67], [5.318, 7.782, 7.404], [0.31, 5.913, 6.856], [3.46, 8.271, 5.73], [2.705, 3.693, 12.078], [8.858, 8.914, 8.555], [5.643, 9.071, 8.338], [3.096, 8.462, 10.418], [2.117, 8.838, 8.155], [7.311, 4.863, 5.066], [4.976, 3.59, 5.014], [1.847, 2.175, 7.359], [2.095, 8.552, 6.556], [9.393, 7.458, 9.15], [1.581, 7.904, 12.26], [7.73, 0.631, 9.745], [9.296, 1.217, 5.896], [0.119, 7.377, 10.231], [3.102, 3.912, 9.285], [4.357, 10.012, 8.656], [9.771, 6.56, 7.881], [8.202, 6.728, 9.976], [6.4, 3.652, 7.847], [5.002, 7.804, 5.804], [8.697, 2.614, 5.32], [0.789, 5.499, 12.366], [8.28, 0.032, 5.347], [10.267, 0.271, 9.788], [8.678, 0.525, 12.212], [3.22, 6.028, 10.944], [8.981, 0.034, 8.842], [7.38, 0.807, 11.314], [6.918, 7.612, 12.085], [6.719, 10.214, 5.751], [3.318, 1.574, 5.493], [5.481, 2.404, 7.276], [0.754, 1.394, 11.882], [10.1, 0.728, 12.914], [8.514, 4.124, 5.878], [2.314, 0.482, 9.892], [6.064, 8.851, 5.127], [6.531, 3.814, 11.005], [5.728, 5.734, 17.292], [1.253, 4.799, 7.588], [3.152, 7.493, 11.782], [6.338, 2.497, 21.162], [4.065, 2.62, 18.794], [7.803, 2.495, 22.555], [2.127, 9.298, 17.821], [5.644, 2.648, 17.515], [1.085, 5.998, 21.165], [1.086, 9.502, 21.162], [1.088, 2.5, 21.172], [9.061, 9.51, 20.964], [3.849, 7.751, 22.921], [8.224, 1.723, 16.914], [7.472, 4.958, 11.689], [7.787, 0.7, 19.098], [6.656, 4.243, 22.984], [3.812, 9.512, 20.965], [9.279, 2.919, 15.611], [2.63, 1.173, 18.605], [3.848, 4.249, 22.931], [5.225, 7.746, 21.455], [7.808, 5.994, 22.553], [7.397, 3.54, 15.278], [1.411, 7.75, 22.974], [9.064, 2.498, 20.972], [5.219, 0.748, 21.454], [3.984, 5.948, 18.584], [5.112, 0.767, 19.304], [3.05, 9.078, 14.714], [10.47, 0.75, 21.457], [4.918, 4.339, 19.459], [6.513, 7.558, 16.846], [0.897, 7.706, 17.702], [6.661, 7.745, 22.98], [8.665, 9.319, 18.839], [6.492, 0.767, 17.411], [7.808, 9.499, 22.551], [8.962, 5.759, 18.817], [3.953, 1.097, 14.198], [4.578, 10.277, 17.012], [2.558, 5.998, 22.551], [6.335, 9.497, 21.165], [2.556, 2.499, 22.559], [9.095, 4.249, 22.928], [7.722, 7.382, 18.643], [1.404, 0.747, 22.983], [1.441, 0.547, 15.607], [7.832, 6.923, 15.551], [7.222, 9.383, 17.351], [2.155, 6.607, 18.674], [9.095, 0.747, 22.929], [4.771, 7.873, 18.929], [0.042, 2.459, 17.205], [3.818, 9.726, 18.765], [6.652, 0.748, 22.98], [10.027, 1.9, 14.038], [3.846, 0.75, 22.927], [1.407, 4.251, 22.986], [10.473, 7.75, 21.452], [9.056, 2.394, 18.761], [0.977, 0.631, 17.608], [10.472, 4.247, 21.46], [10.188, 7.715, 19.342], [9.062, 6.0, 20.968], [9.1, 7.751, 22.921], [3.815, 5.995, 20.968], [2.557, 9.502, 22.549], [3.813, 2.502, 20.973], [5.22, 4.244, 21.459], [7.939, 4.225, 17.916], [6.336, 5.993, 21.169], [9.675, 6.515, 15.186], [10.354, 0.861, 19.33], [6.205, 0.6, 15.292], [4.594, 10.117, 15.217], [10.102, 9.516, 17.469], [5.794, 2.381, 14.216], [1.324, 9.43, 14.825], [0.671, 7.904, 15.481], [3.286, 6.495, 13.408], [5.273, 8.275, 15.363], [2.246, 5.039, 13.192], [0.25, 9.911, 13.508], [4.942, 3.986, 15.385], [6.392, 4.119, 16.726], [9.981, 4.65, 14.945], [9.311, 6.94, 12.463], [3.753, 7.447, 14.885], [2.08, 1.992, 13.947], [3.324, 6.347, 16.194], [10.02, 6.234, 17.144], [3.402, 4.592, 15.952], [3.191, 4.069, 17.626], [10.091, 4.169, 19.397]]}, "structure_after_r2SCAN": {"cell_angstrom": [10.5, 10.5, 28.0], "elements": "O O O O Si O Si O O O O O Si O O Si Si Si O Si Si O O O Si O Si O O Si O O O Si O O O O O Si Si O O Si O O O O O Si Si O O O O O O Si Si O Si O O O Si Si O O Si O O Si O Hf Hf O O O O O O O O O O O O Hf O O Hf Hf O O O Hf Hf O O Hf O Hf Hf O Hf Hf Hf Hf O O Hf O Hf O O O O O O O O O O Hf O O O O Hf Hf Hf Hf O O O O Hf O Hf O O Hf O O Al O Y Al O O O Al O O Al O O Al Y O O Al O O", "tags": "01001111001000010100011011110001001000001110110010001011111100011010110121211222221112211222122211121112112111222212111121112122211212222221211111111111111111111111", "positions_angstrom": [[7.958, 3.794, 7.375], [6.094, 8.526, 9.789], [5.118, 6.359, 5.075], [9.864, 5.05, 5.824], [2.919, 9.624, 9.313], [0.827, 2.795, 9.515], [3.455, 4.48, 10.721], [4.572, 8.165, 12.172], [9.252, 0.925, 7.526], [0.346, 1.408, 5.393], [4.991, 4.249, 11.239], [6.62, 9.999, 7.389], [1.799, 3.466, 8.337], [5.679, 4.941, 7.163], [5.818, 0.955, 5.216], [0.348, 6.962, 11.691], [1.825, 1.175, 6.071], [5.884, 8.671, 11.408], [1.164, 7.209, 6.282], [4.845, 2.131, 5.766], [5.746, 4.946, 5.531], [6.612, 3.634, 9.417], [6.752, 2.352, 11.653], [1.703, 10.051, 6.076], [0.911, 1.305, 10.173], [6.144, 10.269, 11.694], [7.973, 6.534, 11.549], [2.054, 4.106, 14.502], [5.318, 7.782, 7.404], [0.31, 5.913, 6.856], [3.46, 8.271, 5.73], [2.688, 3.717, 11.938], [8.858, 8.914, 8.555], [5.643, 9.071, 8.338], [3.044, 8.582, 10.464], [2.117, 8.838, 8.155], [7.311, 4.863, 5.066], [4.976, 3.59, 5.014], [1.847, 2.175, 7.359], [2.095, 8.552, 6.556], [9.37, 7.47, 9.128], [1.549, 7.888, 12.222], [7.654, 0.641, 9.654], [9.296, 1.217, 5.896], [0.095, 7.508, 10.177], [3.134, 3.89, 9.212], [4.357, 10.012, 8.656], [9.771, 6.56, 7.881], [8.213, 6.698, 9.956], [6.4, 3.652, 7.847], [5.002, 7.804, 5.804], [8.697, 2.614, 5.32], [0.762, 5.459, 12.007], [8.28, 0.032, 5.347], [10.232, 0.287, 9.757], [8.592, 0.548, 12.062], [3.211, 6.086, 10.733], [8.944, 0.033, 8.829], [7.275, 0.823, 11.22], [6.986, 7.68, 12.048], [6.719, 10.214, 5.751], [3.318, 1.574, 5.493], [5.481, 2.404, 7.276], [0.706, 1.409, 11.804], [9.999, 0.726, 12.787], [8.514, 4.124, 5.878], [2.288, 0.552, 9.788], [6.064, 8.851, 5.127], [6.509, 3.861, 10.982], [5.59, 5.76, 16.982], [1.253, 4.799, 7.588], [3.126, 7.466, 11.709], [6.231, 2.533, 20.815], [3.948, 2.651, 18.467], [7.696, 2.53, 22.207], [2.0, 9.333, 17.498], [5.487, 2.672, 17.135], [0.978, 6.033, 20.818], [0.979, 9.537, 20.814], [0.981, 2.536, 20.824], [8.954, 9.546, 20.617], [3.742, 7.787, 22.574], [8.073, 1.793, 16.598], [7.465, 4.976, 11.68], [7.668, 0.746, 18.779], [6.548, 4.278, 22.637], [3.705, 9.547, 20.618], [9.117, 3.039, 15.338], [2.514, 1.204, 18.25], [3.741, 4.285, 22.584], [5.118, 7.781, 21.108], [7.701, 6.03, 22.206], [7.225, 3.593, 14.951], [1.304, 7.786, 22.626], [8.957, 2.534, 20.625], [5.112, 0.783, 21.107], [3.865, 5.984, 18.304], [4.997, 0.803, 18.957], [2.964, 9.073, 14.409], [10.362, 0.786, 21.109], [4.836, 4.354, 19.114], [6.368, 7.606, 16.616], [0.804, 7.716, 17.384], [6.554, 7.781, 22.633], [8.575, 9.369, 18.504], [6.378, 0.795, 17.107], [7.701, 9.535, 22.203], [8.845, 5.795, 18.486], [3.822, 1.096, 13.921], [4.461, 10.3, 16.692], [2.451, 6.033, 22.203], [6.228, 9.532, 20.818], [2.449, 2.534, 22.212], [8.988, 4.285, 22.581], [7.612, 7.42, 18.342], [1.297, 0.783, 22.636], [1.352, 0.517, 15.295], [7.686, 6.967, 15.311], [7.138, 9.43, 17.029], [2.05, 6.672, 18.409], [8.988, 0.782, 22.582], [4.69, 7.914, 18.543], [-0.082, 2.483, 16.86], [3.688, 9.764, 18.429], [6.545, 0.783, 22.632], [9.913, 1.911, 13.876], [3.739, 0.786, 22.58], [1.3, 4.287, 22.638], [10.366, 7.786, 21.105], [8.943, 2.431, 18.431], [0.849, 0.649, 17.278], [10.365, 4.282, 21.112], [10.076, 7.758, 19.0], [8.955, 6.036, 20.621], [8.993, 7.787, 22.574], [3.708, 6.031, 20.621], [2.45, 9.538, 22.202], [3.706, 2.538, 20.626], [5.113, 4.279, 21.112], [7.83, 4.272, 17.538], [6.229, 6.029, 20.822], [9.517, 6.594, 14.902], [10.225, 0.872, 18.983], [6.089, 0.605, 14.974], [4.498, 10.12, 14.91], [9.986, 9.542, 17.109], [5.618, 2.409, 13.978], [1.242, 9.398, 14.524], [0.599, 7.884, 15.184], [3.21, 6.439, 13.222], [5.172, 8.3, 15.089], [2.106, 5.029, 13.019], [0.076, 9.849, 13.284], [4.743, 4.052, 15.075], [6.235, 4.17, 16.396], [9.775, 4.744, 14.55], [9.327, 6.942, 12.432], [3.666, 7.461, 14.665], [1.97, 2.027, 13.797], [3.179, 6.402, 15.969], [9.927, 6.248, 16.836], [3.238, 4.653, 15.71], [3.039, 4.114, 17.362], [9.965, 4.2, 19.048]]}, "run_times": ["melt and quench of 2 cells with the learned potential PET-MAD, 64 runs (164 atoms): 2,008 to 5,995 s each on 4 vCPUs (AMD EPYC, Intel Xeon).", "r²SCAN relaxation, 128 runs (164 atoms): 88 to 833 s each on 16 vCPUs (AMD EPYC, Intel Xeon).", "HSE06 single point, 4 runs (164 atoms): 411 to 614 s each on 16 vCPUs (AMD EPYC)."]}